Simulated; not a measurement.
{"formula": "CaRu2Ga2C", "space_group": "P4/mmm", "property": "orbital make-up of the electronic states", "method": {"name": "r²SCAN, with Löwdin's projections of the states", "program": "our DFT code", "known_error": "In our tests on 61 crystals, our DFT code and VASP agreed within 0.05 eV on a centre and 1 point on a share nine times in ten, but another choice of orbitals often changes a share by 10 to 60% of itself, and typically moves a centre by 0.1 eV, or by 0.3 for an early metal's d and 0.7 for a metal's p."}, "notes": ["Our DFT code projects the states on free atoms' orbitals, made orthogonal by Löwdin's method, and our own script averages over energy, so counts and shares are approximate.", "A shell's centre is the mean energy of the middle 80% of its filled states, over all its element's atoms, and its marks are the means around their 10% and 90% points. Its count includes its share of the bonds, so a formally empty shell has one too.", "Energies are from the Fermi level, and states are counted down to −12 eV, or −17 for Ga 4s, Ga 4p and C 2p. A shell may have gaps between its marks, so its centre is a mean and needn't be a level. Weight in a distant band can pull a mark far out, and the centre too.", "Densities of states are of both spins, and are converged to about 5%, except beside narrow peaks and in dips. Those at the Fermi level are averaged over about 0.1 eV, so beside a steep edge they take in its tail.", "The rest of the states lies in shells that aren't named, such as most elements' outer s, or in no orbital, as between the atoms. Most metals' empty p shells aren't projected on, so their neighbours' counts and shares take in part of that weight.", "The empty d shell of Ca is projected on for the shares, and not for the counts.", "The d shell of Ca is wide enough to take in part of the neighbours' states, so its weight at the Fermi level can be too high."], "structure": {"cell": {"a": 4.069, "c": 5.605}, "sites": [["Ca", "1a", 0, 0, 0], ["Ru", "2e", 0, 0.5, 0.5], ["Ga", "2h", 0.5, 0.5, 0.2214], ["C", "1b", 0, 0, 0.5]], "relaxed_in": "r²SCAN", "starting_structure": "a calculated one from the Alexandria database"}, "values": {"filled_shells": {"Ru 4d": {"electrons_per_atom": 7.2, "centre_eV": -2.95, "lower_mark_eV": -6.0, "upper_mark_eV": -0.9}, "Ga 4s": {"electrons_per_atom": 1.2, "centre_eV": -7.21, "lower_mark_eV": -8.8, "upper_mark_eV": -3.3}, "Ga 4p": {"electrons_per_atom": 2.3, "centre_eV": -3.16, "lower_mark_eV": -7.0, "upper_mark_eV": -0.8}, "C 2p": {"electrons_per_atom": 3.1, "centre_eV": -4.9, "lower_mark_eV": -6.8, "upper_mark_eV": -2.4}}, "states_at_the_fermi_level_per_eV_per_atom": 0.22, "mean_states_per_eV_per_atom_in_ranges_from_the_fermi_level": {"−1.5 to 0 eV": 0.52, "−0.3 to 0 eV": 0.29, "0 to 0.3 eV": 0.19, "0 to 1.5 eV": 0.47}, "shares_at_the_fermi_level_percent": {"Ru 4d": 47, "Ga 4p": 28, "Ca 3d": 10, "C 2p": 5, "Ga 4s": 5, "the rest": 5}, "states_at_the_fermi_level_per_eV_per_atom_of_its_element": {"Ca 3d": 0.14, "Ru 4d": 0.31, "Ga 4s": 0.034, "Ga 4p": 0.19, "C 2p": 0.068}}, "ground_state": {"method": "r²SCAN", "program": "our DFT code", "energy_above_hull_meV_per_atom": 0, "magnetic_order": "none"}, "notes_on_the_results": {"notes": ["Within 1.5 eV of the Fermi level the density of states, per eV and atom and averaged over about 0.1 eV, is highest (1.05) at +1.30 eV. Within 1.5 eV of the Fermi level it is lowest (0.18) at +0.30 eV."]}, "run_times": {"this_property": ["Our DFT code, r²SCAN single point with density of states, 2 runs (6 atoms, 567 k-points, 3,072-point k-mesh for the density of states): 29 to 32 s each on 4 vCPUs (AMD EPYC).", "Of these, the runs added for the analysis of the shells (methods run: r²SCAN) used 1.9 vCPU-minutes.", "Of these, the runs added for the analysis of the Fermi level (methods run: r²SCAN) used 2.1 vCPU-minutes.", "A calculation may also rest on runs that weren't added for it."]}}